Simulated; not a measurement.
{"formula": "SrLaInO4", "space_group": "Pca2_1", "property": "point defect", "of": {"defect": "La vacancy"}, "method": {"name": "HSE06 supercell at one k-point, with the atoms held where r²SCAN left them after a search in PBEsol, and corrected for its size", "program": "VASP 6.6.1, with our DFT code for the band gap and the permittivities, and pydefect 0.10.1 for the correction", "known_error": "This sort of defect wasn't checked systematically, but donors' levels deeper than 0.1 eV were 0.3 eV from measured ones on average, and anion vacancies' 0.5 eV; it binds localised holes less deeply than our study in r²SCAN, by up to 2 eV in the widest gaps."}, "notes": ["Charges from +3 to −3 were calculated, in a supercell of 112 atoms whose images lie 11.9 Å apart. There, at one mean-value k-point, away from Γ, VASP relaxed 55 defect structures with PBEsol, and then, with r²SCAN, the best at each charge that the defect held. A relaxation stops, often at its first step in the second functional, once it is predicted to gain under 4 meV more in the first or 8 meV in the second, and that gain is counted. One that runs out of steps may have up to 50 meV left. The size correction (after Kumagai and Oba) uses a static permittivity of 17.6 to 17.9 by axis.", "VASP then ran HSE06 on six of the defect's structures and on the perfect cell, with the atoms held. Those are the states that were stable in r²SCAN or might become so, and the hybrid hasn't tested any other charge. The valence-band top is the perfect cell's highest level, moved by r²SCAN's step from its k-point to the true top, and the gap of 4.3 eV is HSE06's by our DFT code.", "Only the nearest neighbours are listed, so longer bonds may be left out.", "The remaining notes are on the crystal's structure and ground state.", "The gap in r²SCAN is typically 20 to 30% too narrow, by our tests."], "caution": "Some of these results are doubtful; see the notes after them.", "values": {"host_band_gap_eV": 4.31, "stable_charges": null, "transition_levels": [{"charges": "+3/+1", "above_valence_band_eV": 0.21, "below_conduction_band_eV": 4.1}, {"charges": "+1/0", "above_valence_band_eV": 0.96, "below_conduction_band_eV": 3.35}, {"charges": "0/-3", "above_valence_band_eV": null, "below_conduction_band_eV": null}]}, "structure": {"cell": {"a": 12.557, "b": 5.945, "c": 5.86}, "sites": [["Sr", "4a", 0.1477, 0.2067, 0], ["La", "4a", 0.146, 0.6932, 0.4808], ["In", "4a", 0.0005, 0.2461, 0.4895], ["O", "4a", 0.0281, 0.46, 0.7804], ["O", "4a", 0.0324, 0.9511, 0.69], ["O", "4a", 0.1696, 0.3008, 0.4138], ["O", "4a", 0.1744, 0.7756, 0.0823]], "relaxed_in": "r²SCAN", "starting_structure": "a calculated one from the Materials Project"}, "ground_state": {"method": "r²SCAN", "program": "our DFT code", "energy_above_hull_meV_per_atom": 35, "magnetic_order": "none"}, "notes_on_the_results": {"notes": ["The study in r²SCAN has these doubts. The closed shell at a charge of −1 came out unstable beside a stable open one, from whose structure it wasn't started. So a lower form or spin of it may have been missed, and its energy and levels aren't settled. By this method a hole also traps itself in the perfect crystal, by 0.48 eV, so no more than the rest of its depth binds it to the defect. The hybrid ran only on its structures, so a level beside a charge of −1 isn't settled here either.", "As the Fermi level rises through the gap, the defect's charge seems to go from +3 to +1, then 0, then −3. (+3/+1) lies 0.21 eV above the valence-band top and 4.10 eV below the conduction-band bottom. It takes more than one electron at once, and there the charge +2 lies at most 0.21 eV higher (which is what a free hole adds to the charge of +1), so the size of any negative U isn't known. (+1/0) lies 0.96 eV above the valence-band top and 3.35 eV below the conduction-band bottom. (0/−3) isn't settled, and came out 1.10 eV above the valence-band top and 3.20 eV below the conduction-band bottom. It takes more than one electron at once (negative U), and there the charge −1 lies 0.36 eV higher and −2 lies 0.14 eV higher.", "Counting from the valence-band top, the study from r²SCAN's energies, in the same gap, has (+3/+1) at 0.10 eV; (+1/0) at 0.84 eV; (0/−2) unsettled at 0.86 eV; (−2/−3) at 1.31 eV. That study's energy at a charge of −2 isn't plain r²SCAN's, whose self-interaction tends to spread a carrier. The trapped hole's energy is taken from its orbital, as calculated in the same structure without that carrier. Not all of that study's levels are settled.", "At a charge of −3, its 6 nearest O (at first 2.38 to 2.68 Å away) move by 0.1 to 0.8 Å outwards. At a charge of 0, with one unpaired electron and 95% of the atoms' spin on two O, one O atom nearby moves 2.5 Å, into the empty site, and then has 1 O at 1.36 Å. At a charge of +1, one O atom nearby moves 2.4 Å, into the empty site, and then has 2 O at 1.49 Å. At a charge of +3, one O atom nearby moves 2.5 Å, into the empty site, and then has 2 O at 1.44 to 1.49 Å, while one other O atom moves 1.5 Å, and 4 atoms have between them formed 3 O–O bonds of 1.42 to 1.49 Å.", "At a charge of +3, HSE06 leaves a force of 1.4 eV/Å, net of any in the perfect cell, on an atom, so that state might gain up to some tenths of an eV by relaxing. With self-interaction taken out, the study in r²SCAN traps a hole 1.31 eV from the valence-band top, at a charge of −2. Methods can differ by half an eV or more on such a carrier, even on one structure.", "At a charge of −1 or above, the vacancy's holes can bond the anions around it in many ways. So further starting structures brought those anions together, or moved one towards the empty site. The most promising new structures, if any, were also relaxed in r²SCAN, and count where it finds them clearly lower. A still lower one isn't ruled out. That near the valence-band top, and at so high a charge, (+3/+1) may not lie in the gap at all, given the error of the correction for the cell's size.", "In the study in r²SCAN, the last hole at a charge of +3 is bound hardly more deeply, if at all, than one that traps itself in the perfect crystal, which gains 0.48 eV with its self-interaction avoided. So it may belong or pass to the host, and that charge may not be stable. HSE06 often makes so wide a gap too narrow, by a few tenths of an eV or, in the widest, by over 2 eV, so levels may lie further from one edge or both than is given, and one just inside the true gap may be missed."]}, "run_times": {"this_property": ["Our DFT code, r²SCAN single point (28 atoms, 24 k-points): 27 s on 4 vCPUs (Intel Xeon 6975P-C).", "Our DFT code, HSE06 single point with band energies (28 atoms, 18 k-points, bands at 1 k-point): 2.5 min on 16 vCPUs (AMD EPYC).", "Our DFT code, r²SCAN single point with band energies (28 atoms, 75 k-points, bands at 4 k-points): 16 s on 4 vCPUs (AMD EPYC 9R05).", "Our DFT code, r²SCAN DFPT Γ-point phonons, permittivity and Born charges with their ground state (28 atoms, 24 k-points, further k-points of its own for the field's response): 7.1 min on 4 vCPUs (Intel Xeon 6975P-C).", "pydefect, finite-size charge corrections, 74 runs: 2 to 5 s each on 4 vCPUs, summing to 3.1 min.", "Its runs, timed or not, include those on the perfect crystal, and the semilocal search for the defect's structures."]}}